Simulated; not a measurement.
{"formula": "Ta2GeC", "space_group": "R3m", "property": "plasma frequency and Fermi velocity", "method": {"name": "r²SCAN", "program": "The DFT code and BoltzTraP2 26.3.1", "known_error": "In our tests on 28 metals, its plasma frequencies missed the measured ones by 13% in the median and were mostly too high, most of all in the magnets Fe and FeSn, at 1.7 and 2.6 times the measured."}, "notes": ["BoltzTraP2 interpolated the bands from 396 irreducible k-points. The sums over the Fermi surface are at 300 K, without spin–orbit coupling. The plasma frequency is Drude's, unscreened. All electrons are taken to have one mean free path λ, which isn't calculated. Correlations that make electrons heavier are left out."], "caution": "The crystal's structure or ground state is in some doubt; see the notes after the results.", "values": {"plasma_frequency_eV": 4.63, "rms_fermi_velocity_1e5_m_per_s": 7.16, "resistivity_times_mean_free_path_1e-16_ohm_m2": 17.1, "lowest_plasma_frequency_eV": 4.35, "highest_plasma_frequency_eV": 5.13, "resistivity_times_mean_free_path_along_best_axis_1e-16_ohm_m2": 14.2, "resistivity_times_mean_free_path_along_worst_axis_1e-16_ohm_m2": 19.0}, "structure": {"cell": {"a": 3.227, "c": 18.747}, "sites": [["Ta", "3a", 0, 0, 0], ["Ta", "3a", 0, 0, 0.2074], ["Ge", "3a", 0, 0, 0.4367], ["C", "3a", 0, 0, 0.6055]], "relaxed_in": "r²SCAN", "starting_structure": "a calculated one from the Alexandria database"}, "ground_state": {"method": "r²SCAN", "program": "dft", "energy_above_hull_meV_per_atom": 32, "magnetic_order": "none"}, "notes_on_the_results": {"notes": ["The plasma frequency is 4.35 eV in the ab plane and 5.13 along c, with a root mean square of 4.63. On their own k-mesh, these sums have 0.23 states per eV and atom at the Fermi level.", "The resistivity times λ is 19.0 × 10⁻¹⁶ Ω m² in the ab plane and 14.2 along c, with a harmonic mean of 17.1.", "The remaining notes are on the crystal's structure and ground state.", "Another structure of this formula, one built by analogy with a form of Nb₂GeC, in space group P6_3/mmc, lies 30 meV per atom below the crystal."]}, "run_times": {"this_property": ["r²SCAN single point with band energies, 3 runs (4 atoms, 864 k-points): from 10 s (bands at 396 k-points) to 22 s (bands at 320 k-points) on 4 vCPUs, summing to 47 s.", "BoltzTraP2, band interpolation and Boltzmann transport, 2 runs (4 atoms, 3 bands): 8 s (396 irreducible k-points) and 10 s (144 irreducible k-points) on 4 vCPUs (AMD EPYC).", "Together these used 4.3 vCPU-minutes."]}}